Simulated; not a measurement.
{"formula": "BaCu2BiSb", "space_group": "P4/nmm", "property": "plasma frequency and Fermi velocity", "method": {"name": "r²SCAN+rVV10", "program": "The DFT code and BoltzTraP2 26.3.1", "known_error": "In our tests on 28 metals, its plasma frequencies missed the measured ones by 13% in the median and were mostly too high, most of all in the magnets Fe and FeSn, at 1.7 and 2.6 times the measured."}, "notes": ["BoltzTraP2 interpolated the bands from 1700 irreducible k-points. The sums over the Fermi surface are at 300 K, without spin–orbit coupling. The plasma frequency is Drude's, unscreened. All electrons are taken to have one mean free path λ, which isn't calculated. Correlations that make electrons heavier are left out."], "structure": {"origin_choice": 2, "cell": {"a": 4.722, "c": 10.839}, "sites": [["Ba", "2c", 0.25, 0.25, 0.2316], ["Cu", "2a", 0.75, 0.25, 0], ["Cu", "2c", 0.25, 0.25, 0.6391], ["Bi", "2b", 0.75, 0.25, 0.5], ["Sb", "2c", 0.25, 0.25, 0.8776]], "relaxed_in": "r²SCAN+rVV10", "starting_structure": "a calculated one from the Open Quantum Materials Database"}, "values": {"plasma_frequency_eV": 4.49, "rms_fermi_velocity_1e5_m_per_s": 7.86, "resistivity_times_mean_free_path_1e-16_ohm_m2": 20.9, "lowest_plasma_frequency_eV": 2.23, "highest_plasma_frequency_eV": 5.27, "resistivity_times_mean_free_path_along_best_axis_1e-16_ohm_m2": 15.8, "resistivity_times_mean_free_path_along_worst_axis_1e-16_ohm_m2": 59.6}, "ground_state": {"method": "r²SCAN+rVV10", "program": "dft", "energy_above_hull_meV_per_atom": 23, "magnetic_order": "none"}, "notes_on_the_results": {"notes": ["The plasma frequency is 5.27 eV in the ab plane and 2.23 along c, with a root mean square of 4.49. On their own k-mesh, these sums have 0.30 states per eV and atom at the Fermi level.", "The resistivity times λ is 15.8 × 10⁻¹⁶ Ω m² in the ab plane and 59.6 along c, with a harmonic mean of 20.9.", "The remaining notes are on the crystal's structure and ground state.", "The crystal's relaxation began in space group P2_1/m with 10 atoms in the primitive cell, and ended within 0.03 Å of the higher symmetry of space group P4/nmm."]}, "run_times": {"this_property": ["r²SCAN+rVV10 single point with band energies, 8 runs (10 atoms, 196 k-points): from 13 s (bands at 88 k-points) to 40 s (bands at 850 k-points) on 16 vCPUs, summing to 3.7 min.", "BoltzTraP2, band interpolation and Boltzmann transport, 4 runs (10 atoms, 6 bands): from 6 s (88 irreducible k-points) to 19 s (1,700 irreducible k-points) on 4 vCPUs (Intel Xeon), summing to 39 s.", "Together these used 62 vCPU-minutes."]}}